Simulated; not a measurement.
{"formula": "W2Ni21B6", "space_group": "Fm-3m", "property": "optical response and colour of a metal", "method": {"name": "r²SCAN", "program": "dft", "known_error": "In our tests on 21 metals, its reflectance near 633 nm missed the measured one by 4 percentage points in the median, but by 19 to 28 in copper, TiN and AuAl₂, and in an earlier test by 38 in VN."}, "notes": ["The spectrum is that of independent particles, without local fields or spin–orbit coupling. The free electrons' damping isn't calculated, but taken as 0.1 eV. The transitions between bands are smeared by 0.1 eV, and their lifetimes, which would smooth peaks and dips, are left out.", "A reflectance is a flat surface's at normal incidence, and the colour is that of its mirror reflection in daylight. They and ε are means over polarisations. The film is free-standing and has that mean ε, and the sunlight is AM1.5G. The sphere is far smaller than the wavelength, and a value for a range is a mean over photon energy.", "The lowest plasmon is taken as the first energy at which ε₁ rises through zero with an ε₂ under 2, or under 5 if that zero is sharp. The strongest peak of energy loss can lie far higher. Over 8 eV ε₁ often grazes zero, so the plasmon can be many eV wide, and another zero could have counted. Its energy hasn't been tested against measurement."], "values": {"unscreened_plasma_energy_of_free_electrons_eV": 2.33, "lowest_plasmon_eV": 22.12, "interband_onset_eV": null, "reflectance_percent": {"450 nm": 53, "550 nm": 56, "633 nm": 60, "650 nm": 60}, "permittivity_at_633_nm": {"ε1": -3.6, "ε2": 26}, "interband_ε2": {"0.5 eV": 84, "0.75 eV": 67, "1 eV": 40, "1.25 eV": 34, "1.5 eV": 33, "2 eV": 25, "3 eV": 15, "5 eV": 7.7}, "plasmonic_quality_−ε1/ε2_at_633_nm": 0.14, "colour_CIELAB": {"L*": 80, "a*": 2, "b*": 4, "C*": 5}, "sunlight_absorbed_by_an_opaque_piece_percent": 39, "daylight_through_a_10_nm_film_percent": 21, "absorption_of_a_small_sphere_in_water_um2_per_um3": {"400 to 700 nm": 14, "700 to 1350 nm": 4.3}, "mean_interband_ε2_from_800_to_2500_nm": 48}, "structure": {"cell": {"a": 10.388}, "sites": [["W", "8c", 0.25, 0.25, 0.25], ["Ni", "4a", 0, 0, 0], ["Ni", "32f", 0.3831, 0.3831, 0.3831], ["Ni", "48h", 0, 0.1706, 0.1706], ["B", "24e", 0.2673, 0, 0]], "relaxed_in": "r²SCAN", "starting_structure": "a calculated one from the Alexandria database"}, "ground_state": {"method": "r²SCAN", "program": "dft", "energy_above_hull_meV_per_atom": 0, "magnetic_order": "none"}, "notes_on_the_results": {"notes": ["The mean ε₁ first rises through zero at 1.31 eV, but with an ε₂ of 34 that is too damped to count as a plasmon. The lowest zero that is sharp, or has little loss, is the plasmon at 22.12 eV.", "The mean ε₂ of the transitions between bands is already over 1 at 0.3 eV, the lowest energy that is looked at, so no onset is given. A clear window, in which it stays under 1 just above the plasmon, is looked for only where the plasmon lies under 5 eV.", "The absorption of a small sphere of it in water has no strong, clear peak between 0.5 and 5 eV, but rises to 69 μm² per μm³ by 5 eV. The sphere's plasmon needs ε₁ near −3.5 and a small ε₂."]}, "run_times": {"this_property": ["r²SCAN single point with independent-particle optics (29 atoms, 6×6×6 k-mesh, 424 bands, k·p interpolation between the k-points): 5.8 min on 4 vCPUs (Intel Xeon)."]}}